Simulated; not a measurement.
{"material": "amorphous Ta₅₉Hf₁₈Zr₁₈Si₅ oxide", "nominal_atomic_percent": {"Hf": 5.46, "O": 69.65, "Si": 1.52, "Ta": 17.91, "Zr": 5.46}, "how_its_cells_were_made": "The learned potential PET-MAD-S 1.6 cooled 6 melts of about 100 atoms (starting temperature 4200 to 4400 K) at 92 to 98 K/ps, with its pressure corrected to DFT's, to 45% of their starting temperature, and then to 300 K in a few ps. VASP, in r²SCAN+rVV10 without spin, then relaxed each glass's atoms and volume at 0 K. Springs kept the hot anions from pairing. So fast a quench leaves more disorder than a real glass has, and the composition may really crystallise or unmix.", "cell": "Number 2 of 6. One cell's values scatter about the glass's.", "atoms_in_the_cell": {"Hf": 6, "O": 71, "Si": 1, "Ta": 18, "Zr": 6}, "structure": {"method": "A learned potential's quench, last relaxed in r²SCAN+rVV10 by our DFT code.", "cubic_cell_side_angstrom": 11.146, "positions_angstrom": {"Hf": [[2.2, 0.04, 9.23], [9.75, 4.96, 0.5], [5.76, 3.4, 1.05], [0.8, 9.29, 0.65], [3.05, 0.86, 1.71], [0.6, 2.09, 10.96]], "O": [[0.34, 0.44, 5.03], [9.93, 9.62, 0.73], [9.34, 2.35, 4.58], [0.27, 6.15, 3.9], [6.44, 9.36, 3.79], [5.05, 9.56, 6.04], [2.69, 5.36, 3.17], [6.75, 0.35, 7.3], [4.17, 0.98, 8.76], [4.14, 3.64, 4.86], [1.71, 2.3, 9.06], [5.01, 9.85, 0.15], [4.81, 3.24, 7.44], [0.98, 6.69, 7.96], [3.09, 10.4, 7.31], [4.66, 5.76, 7.04], [0.97, 1.41, 1.75], [7.85, 2.67, 8.09], [6.98, 3.16, 5.4], [0.42, 8.81, 2.66], [5.11, 5.43, 1.47], [9.98, 6.67, 1.55], [9.34, 6.51, 7.33], [10.39, 1.96, 9.36], [0.91, 3.54, 4.12], [7.44, 10.89, 1.8], [8.31, 5.5, 4.36], [2.0, 5.33, 5.7], [4.64, 7.15, 10.24], [8.75, 8.77, 2.97], [1.99, 2.44, 6.58], [1.06, 9.14, 5.95], [4.36, 2.35, 1.78], [8.33, 0.09, 10.15], [6.94, 2.26, 10.98], [7.51, 5.06, 0.62], [4.69, 3.64, 10.33], [9.71, 6.16, 9.76], [0.19, 8.34, 10.1], [2.62, 10.07, 1.2], [0.29, 4.01, 0.17], [9.77, 1.05, 6.98], [7.07, 7.87, 0.69], [9.59, 7.76, 5.02], [6.95, 0.56, 4.51], [4.6, 0.97, 5.74], [5.52, 5.69, 4.43], [3.41, 7.75, 7.41], [2.47, 1.46, 3.69], [2.79, 4.62, 8.56], [9.67, 0.32, 2.84], [10.22, 3.98, 7.43], [6.9, 7.82, 6.6], [8.88, 3.86, 10.12], [3.26, 10.22, 4.45], [2.73, 9.35, 9.76], [2.06, 7.64, 0.65], [0.71, 11.05, 10.58], [3.49, 7.54, 4.6], [4.79, 10.99, 2.59], [6.93, 3.19, 2.69], [10.1, 9.07, 7.69], [2.78, 1.43, 10.92], [0.75, 0.13, 7.79], [7.21, 5.21, 6.82], [9.05, 10.44, 5.44], [5.54, 9.29, 8.66], [9.69, 1.76, 0.52], [9.6, 3.95, 2.32], [4.56, 7.91, 2.01], [6.82, 6.21, 9.32]], "Si": [[1.41, 5.07, 4.17]], "Ta": [[8.38, 2.01, 9.82], [10.33, 7.57, 3.13], [6.28, 6.35, 0.08], [5.08, 10.75, 7.64], [3.69, 2.93, 9.01], [9.03, 0.02, 0.77], [3.57, 8.51, 0.05], [8.36, 3.73, 3.68], [2.93, 9.06, 5.86], [4.23, 6.43, 3.26], [8.26, 6.78, 5.84], [8.32, 10.42, 3.72], [10.8, 10.43, 6.5], [10.61, 7.5, 8.7], [2.62, 5.98, 7.32], [5.2, 10.7, 4.4], [5.59, 4.35, 6.01], [3.18, 2.12, 5.24]], "Zr": [[6.06, 9.38, 1.66], [0.13, 2.33, 7.61], [0.1, 1.71, 3.58], [7.97, 1.5, 6.21], [5.6, 7.34, 8.09], [8.65, 4.8, 8.34]]}}, "density": {"method": "The volume that VASP's r²SCAN+rVV10 gave after the learned potential's quench.", "known_error": "It was 4% from the measured density (root mean square) in 45 oxide glasses and dense films.", "g_per_cm3": 7.24}, "thermal_conductivity": {"method": "Calculated by the harmonic theory of Allen and Feldman, in r²SCAN+rVV10 without spin, by our plane-wave PAW DFT code. That relaxed the cell's atoms again at its volume, to 0.003 eV/Å, and found its force constants by perturbation theory, at 500 eV and Γ. They were interpolated to 4×4×4 wavevectors, with the long-ranged forces of the Born charges. A mode's diffusivity sums its couplings to the others by the heat flux, and we gave that sum's delta function a Gaussian's standard deviation of 1.1 meV, which is four spacings of the lower half of the modes. The modes have Bose–Einstein statistics, and the structure is frozen at every temperature. Anharmonicity, the long free paths of sound waves, any electrons' heat and a film's interfaces are left out.", "known_error": "It usually reads low, and it failed its check on films. For about 55 bulk oxide glasses at room temperature, it gave a median 0.8 of the measured value, and 0.65 to 1.1 for eight in ten. About a quarter of those were measured as diffusivities, which we multiplied by our own heat capacities. For 19 oxide and nitride films the median was 0.8 too, but that range was 0.5 to 1.6, and it predicted the changes between one laboratory's films no better than assuming none. In–Zn and In–Ga–Zn oxides read 0.45 to 0.75, and no oxide of Hf or Zr could be checked. Other temperatures are nearly unchecked, and the cold values can be much lower still, as Si₃N₄'s was at 100 K.", "at_300_k_w_per_m_k": 0.729, "along_x_y_and_z_at_300_k_w_per_m_k": [0.742, 0.698, 0.745], "by_temperature_w_per_m_k": {"100 K": 0.38, "150 K": 0.513, "200 K": 0.608, "250 K": 0.677, "300 K": 0.729, "400 K": 0.795, "500 K": 0.834, "600 K": 0.858}}, "dielectric_response": {"method": "Perturbation theory in r²SCAN+rVV10 by our DFT code, on a shifted 2×2×2 mesh, with the ions' part from the harmonic modes at Γ. One soft mode can dominate that part in a cell.", "known_error": "These weren't themselves checked against measurements. In 356 oxide cells both constants were a median 2% above those of a method in VASP, whose static constant erred by about 25% against measured oxides. That one was 1.6 to 1.8 times too high for five of nine films with much La or Zr, and only 0.4 to 0.6 of the four highest measured constants, those of Nb₂O₅, SrTa₂O₆, LaLuO₃ and a bismuth borate.", "electronic_dielectric_constant": 4.2, "static_dielectric_constant": 19.2, "mean_born_charges_e": {"Hf": 5.4, "O": -2.43, "Si": 4.28, "Ta": 5.79, "Zr": 5.29}}, "run_times": ["r²SCAN+rVV10 relaxation, perturbation theory with a field and Allen–Feldman sums in our DFT code (102 atoms): 684 s on 16 vCPUs (AMD EPYC)."]}